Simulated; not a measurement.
{"formula": "Na2OsF6", "space_group": "P-31m", "property": "refractive index and optical absorption", "method": {"name": "r²SCAN by independent particles, moved to HSE06's gap, without excitons, local fields, phonons or spin–orbit coupling", "program": "dft", "known_error": "In our test on PbTe, whose gap spin–orbit coupling nearly closes, this method falsely made it a solar cell of 28% efficiency."}, "notes": ["Spin–orbit coupling, which is left out, may change the gap and this spectrum.", "The onsets share the error of HSE06's gap. In our one test on a magnet of a 4d or 5d metal HSE06's gap was about 2 eV wider than the measured one, and in 44 magnetic insulators of 3d metals it missed by 0.7 eV on average.", "The remaining notes are on the crystal's structure and ground state.", "With spin–orbit coupling a gap in r²SCAN is usually too narrow, so it needn't be nearer the real one than the gap without.", "The magnetic orders were compared without spin–orbit coupling, which is strong on Os, and can change which is lowest.", "r²SCAN can choose the wrong magnetic order, or give one to a crystal that really has none."], "caution": "Some of these results are doubtful; see the notes after them.", "values": {"refractive_index_at_long_wavelengths": 1.52, "electronic_permittivity": 2.31, "refractive_index_at_589_nm": 1.54, "refractive_index_at_589_nm_by_polarisation": {"across c": 1.54, "along c": 1.52}, "birefringence_at_long_wavelengths": 0.014, "birefringence_at_589_nm": 0.02, "abbe_number": null, "onset_of_direct_absorption_at_1_per_μm_eV": 3.85, "onset_above_band_gap_eV": 1.56, "onset_of_direct_absorption_at_10_per_μm_eV": 6.85, "direct_absorption_at_589_nm_per_μm": 0, "efficiency_of_an_ideal_solar_cell_0.5_μm_thick_by_direct_absorption_percent": 1.4}, "structure": {"cell": {"a": 5.508, "c": 4.494}, "sites": [["Na", "2c", "1/3", "2/3", 0], ["Os", "1b", 0, 0, 0.5], ["F", "6k", 0.3001, 0, 0.2682]], "relaxed_in": "r²SCAN", "starting_structure": "a calculated one, made by putting other elements into a structure from the Materials Project or the Crystallography Open Database and relaxing it with the learned potential PET-OMat"}, "ground_state": {"method": "r²SCAN", "program": "dft", "energy_above_hull_meV_per_atom": 30, "magnetic_order": "antiferromagnetic", "kind_of_order_is_decided_in_this_method": false}, "notes_on_the_results": {"notes": ["Spin–orbit coupling takes much of r²SCAN's gap, so this spectrum, which lacks it, may be far from the real one.", "Every transition is moved up by 1.57 eV, which makes the least direct gap 2.29 eV, as in HSE06. That is also its band gap.", "The transition across r²SCAN's least direct gap is forbidden or nearly so: its Kane energy 2|p|²/m is under 0.01 eV. No transition at that point up to 3.0 eV higher has a mean Kane energy of 1 eV.", "Direct absorption that is under 1 per μm, but can still matter in a thick piece, begins at the least direct gap of 2.29 eV.", "Some polarisation reaches 1 per μm at 2.33 eV, but from 2.40 to 3.83 eV none does, and only at 3.86 eV do they all. By axis, it is first reached at 2.35 eV across c and 3.84 eV along c. In between, the strongest absorption falls back to 0.00 per μm, at 2.58 eV.", "Up to 9 eV, the mean ε₂, smoothed by 0.1 eV, has peaks of 1.4 at 7.0 eV, 3.0 at 7.5 eV and 0.32 at 8.6 eV.", "The mean index rises by 0.0052 from 656 to 486 nm, for an Abbe number of 104.0, which doesn't count, since the crystal absorbs at or near those wavelengths.", "Sunlight (AM1.5G) offers 9.2 mA/cm² above the band gap of 2.29 eV, of which a film 500 nm thick on a mirror, with no reflection at its front, absorbs 0.8. With only the radiative loss of a perfect absorber with that gap, a film's efficiency would be 1.4%. That is as uncertain as the absorption near the edge.", "The shift exceeds the gap that it corrects, so the strength of the absorption near the edge is uncertain. Where that absorption is strong, the index is uncertain too, even at long wavelengths. In a magnet one shift for all transitions is crude, and those within an ion's own shell, which colour many such crystals, are missing. If p, d or f levels of Os form a band edge, spin–orbit coupling mixes them, which can brighten a weak or forbidden transition, though not one that parity forbids, and can shrink the spread between polarisations.", "The order of its spins splits polarisations that the given structure makes alike, so the spread of the onsets is unsure, and the birefringence may owe something to that order.", "A weaker band lies below the main absorption, and the onset at 1 per μm may be either's.", "The remaining notes are on the crystal's structure and ground state.", "The magnetic order is undecided, since the lowest states are too close to rank with confidence.", "The gap depends on the order: in r²SCAN and on the same k-points, another state, with a net moment of 2.0 μB per formula unit, has a gap that is 0.09 eV narrower.", "Without a U, the gap in r²SCAN of a compound with moments on an open d shell can be several times too narrow.", "By the formula's charges, its Os has four 5d electrons, and in an octahedron spin–orbit coupling usually leaves such an ion with no moment (J = 0). So the real crystal may well have no moments on Os, and no order of them. In our tests K₂OsBr₆ and Ba₂YIrO₆ kept their moments even with the coupling, though both are really non-magnetic (Warzanowski et al., doi:10.1103/PhysRevB.108.125120, 2023; and Hammerath et al., arXiv:1707.06027, 2017)."]}, "run_times": {"this_property": ["HSE06 single point with band energies (18 atoms, 36 k-points, bands at 5 k-points, spin-polarised): 88 s on 16 vCPUs (Intel Xeon).", "r²SCAN single point with independent-particle optics (18 atoms, 192 k-points, 138 bands, k·p interpolation between the k-points, spin-polarised): 85 s on 16 vCPUs (Intel Xeon).", "r²SCAN single point with independent-particle optics (18 atoms, 192 k-points, 1 k-point for the optics, 34 empty bands, spin-polarised): 2.4 min on 16 vCPUs (Intel Xeon).", "Together these used 84 vCPU-minutes."]}}